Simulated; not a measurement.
{"formula": "ThCN", "space_group": "C2/m", "property": "effective masses", "method": {"name": "r²SCAN without spin–orbit coupling or phonons, as the bare bands' conductivity masses, averaged over each edge's carriers at 300 K", "program": "The DFT code and BoltzTraP2 26.3.1", "known_error": "We have no test on the bands of thorium, whose masses depend strongly on the functional."}, "notes": ["A carrier's mass is the harmonic mean over directions.", "The distance to the next band is the least at one k-point, among the states within 0.1 eV of the edge.", "Values are capped at 50 mₑ. A heavier mass is only rough, and the interpolation's noise can make it far too light.", "In reality an actinide's 5f bands are much changed by spin–orbit coupling and by correlation, which are left out, so the figures for any edge that is made of them are only a rough guide.", "Coordinates of k are in the reciprocal axes of the conventional cell.", "The remaining notes are on the crystal's structure and ground state.", "The gap in r²SCAN is typically 20 to 30% too narrow, by our tests."], "caution": "Some of these results are doubtful; see the notes after them.", "structure": {"cell": {"a": 7.004, "b": 3.966, "c": 7.352, "beta": 94.67}, "sites": [["Th", "4i", 0.1811, 0, 0.1997], ["C", "4i", 0.4647, 0, 0.5756], ["N", "4i", 0.1543, 0, 0.8774]], "relaxed_in": "r²SCAN", "starting_structure": "a calculated one from the Materials Project"}, "values": {"electron_mass_mₑ": 1.8, "electron_masses_by_direction_mₑ": {"along a": 0.72, "along b": 4.7, "normal to the ab plane": 11}, "electron_density_of_states_mass_mₑ": 5.4, "effective_density_of_conduction_states_at_300_K_per_cm3": 3.2e+20, "conduction_bottom_at": "near k = (0.02, 0.13, 0.3)", "distance_to_the_next_conduction_band_eV": 0.59, "hole_mass_mₑ": 1.0, "hole_masses_by_direction_mₑ": {"along a": 0.66, "along b": 0.68, "normal to the ab plane": "over 50"}, "hole_density_of_states_mass_mₑ": 3.5, "effective_density_of_valence_states_at_300_K_per_cm3": 1.7e+20, "valence_top_at": "near k = (0, 0.65, 0)", "distance_to_the_next_valence_band_eV": 1.1}, "ground_state": {"method": "r²SCAN", "program": "dft", "energy_above_hull_meV_per_atom": 30, "magnetic_order": "none"}, "notes_on_the_results": {"notes": ["The conduction band comes within 0.02 eV of its bottom at the zone-boundary point k = (0, 0, 0.5) too.", "Holes, whose edge lies at a point near k = (0, 0.65, 0): 0.66 mₑ along a, 0.68 along b and 490 normal to the ab plane, with a harmonic mean of 1.00. Their density-of-states mass, with all bands and valleys, is 3.52 mₑ. At the edge's own wavevector, the next band lies 1.45 eV lower. Among the states within 0.1 eV of the edge, that vertical distance falls to about 1.10 eV.", "HSE06 puts the conduction bottom near k = (0, 0, 0.33), so the electrons' masses may differ from these."]}, "run_times": {"this_property": ["r²SCAN single point with band energies, 6 runs (6 atoms, 96 k-points): from 6 s (bands at 1 k-point) to 14 s (bands at 320 k-points) on 4 vCPUs (AMD EPYC), summing to 69 s.", "BoltzTraP2, band interpolation and Boltzmann transport (6 atoms, 2 bands, 668 irreducible k-points): 11 s on 4 vCPUs (Intel Xeon).", "Together these used 5.3 vCPU-minutes."]}}